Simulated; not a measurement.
{"formula": "HgP2", "space_group": "Pna2_1", "property": "effective masses", "method": {"name": "r²SCAN without spin–orbit coupling or phonons, as the bare bands' conductivity masses, averaged over each edge's carriers at 300 K", "program": "The DFT code and BoltzTraP2 26.3.1", "known_error": "In our tests against HSE06 with spin–orbit coupling, r²SCAN's mean masses were 8% off for the electrons of 12 semiconductors and 13% off for the holes of nine, which were mostly too light."}, "notes": ["A carrier's mass is the harmonic mean over directions.", "The distance to the next band is the least at one k-point, among the states within 0.1 eV of the edge.", "Coordinates of k are in the reciprocal axes of the conventional cell.", "The remaining notes are on the crystal's structure and ground state.", "The gap in r²SCAN is typically 20 to 30% too narrow, by our tests."], "caution": "Some of these results are doubtful; see the notes after them.", "structure": {"cell": {"a": 9.865, "b": 5.447, "c": 5.154}, "sites": [["Hg", "4a", 0.1585, 0.1096, 0], ["P", "4a", 0.0082, 0.7292, 0.1547], ["P", "4a", 0.1194, 0.4372, 0.3493]], "relaxed_in": "r²SCAN", "starting_structure": "a calculated one from the Open Quantum Materials Database"}, "values": {"electron_mass_mₑ": 0.52, "electron_masses_by_direction_mₑ": {"along c": 0.48, "along b": 0.48, "along a": 0.64}, "electron_density_of_states_mass_mₑ": 0.97, "effective_density_of_conduction_states_at_300_K_per_cm3": 2.4e+19, "conduction_bottom_at": "near k = (0.5, 0.5, 0.47)", "distance_to_the_next_conduction_band_eV": 0.0, "hole_mass_mₑ": 0.49, "hole_masses_by_direction_mₑ": {"along c": 0.44, "along a": 0.51, "along b": 0.52}, "hole_density_of_states_mass_mₑ": 1.1, "effective_density_of_valence_states_at_300_K_per_cm3": 3e+19, "valence_top_at": "near k = (0, 0, 0.21)", "distance_to_the_next_valence_band_eV": 0.13}, "ground_state": {"method": "r²SCAN", "program": "dft", "energy_above_hull_meV_per_atom": 0, "magnetic_order": "none"}, "notes_on_the_results": {"notes": ["The valence band comes within 0.02 eV of its top at Γ too.", "HSE06 puts a band edge in another valley, so the masses may differ from these."]}, "run_times": {"this_property": ["r²SCAN single point with band energies, 2 runs (12 atoms, 36 k-points): 10 s (bands at 1 k-point) and 18 s (bands at 42 k-points) on 4 vCPUs (AMD EPYC).", "r²SCAN single point with band energies, 5 runs (12 atoms, 36 k-points): from 21 s (bands at 250 k-points) to 43 s (bands at 248 k-points) on 16 vCPUs, summing to 2.5 min.", "BoltzTraP2, band interpolation and Boltzmann transport (12 atoms, 7 bands, 756 irreducible k-points): 19 s on 4 vCPUs (AMD EPYC).", "Together these used 43 vCPU-minutes."]}}